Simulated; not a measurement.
{"formula": "NbS2Cl2", "space_group": "C2/m", "property": "the gap and the moments in a hybrid functional", "method": {"name": "a hybrid functional, starting from the crystal as relaxed in r²SCAN+rVV10", "program": "dft", "settings": {"hybrid": "r2SCAN0"}, "run_in": "r²SCAN0", "as_run": ["The DFT code calculated the crystal as relaxed in r²SCAN+rVV10, with no atom moved, in r²SCAN0, which has 25% exact exchange at every range, with the rest of exchange and correlation from r²SCAN."], "in_general": "Bands and any moments are made self-consistent in the hybrid from the ground state's magnetic order, with atoms held and without spin–orbit coupling. The less a crystal screens, the more exact exchange it needs. In our tests against 125 nonmagnetic solids' measured gaps, HSE06 was mostly nearer where PBE0 gave under 5 eV, which averaged 0.5 too wide. PBE0 was nearer above. Beyond 6.5 eV both fell short. The DFT code gives the levels and the moments, and our own scripts find the band edges among them."}, "notes": ["The DFT code calculated the crystal as relaxed in r²SCAN+rVV10, with no atom moved, in r²SCAN0, which has 25% exact exchange at every range, with the rest of exchange and correlation from r²SCAN."], "structure": {"cell": {"a": 6.258, "b": 11.107, "c": 6.666, "beta": 110.84}, "sites": [["Nb", "4g", 0, 0.129, 0], ["S", "4i", 0.1513, 0, 0.326], ["S", "4i", 0.3448, 0, 0.1413], ["Cl", "8j", 0.2235, 0.2075, 0.769]], "relaxed_in": "r²SCAN+rVV10", "starting_structure": "a measured one from the Crystallography Open Database"}, "values": {"band_gap_by_r²SCAN0_in_eV": 3.32}, "notes_on_the_results": {"notes": ["Band gap (r²SCAN0): 3.32 eV, direct, at the zone-boundary point k = (0, 1, 0.5). r²SCAN+rVV10's own gap is 1.64 eV, and direct. Here k is in the reciprocal axes of the conventional cell."]}, "run_times": {"this_calculation": ["r²SCAN0 single point with band energies (10 atoms, 45 k-points, bands at 5 k-points): 15 s on 16 vCPUs (AMD EPYC)."]}}